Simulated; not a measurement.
{"material": "amorphous Si₆₈Ca₃₂ oxynitride with 18% N", "nominal_atomic_percent": {"Ca": 12.59, "N": 10.92, "O": 49.73, "Si": 26.76}, "how_its_cells_were_made": "The learned potential PET-MAD-S 1.6 cooled 6 melts of about 100 atoms (starting temperature 3700 to 4100 K) at 82 to 91 K/ps, with its pressure corrected to DFT's, to 45% of their starting temperature, and then to 300 K in a few ps. VASP, in r²SCAN+rVV10 without spin, then relaxed each glass's atoms and volume at 0 K. Springs kept the hot anions from pairing. So fast a quench leaves more disorder than a real glass has, and the composition may really crystallise or unmix.", "cell": "Number 5 of 6. One cell's values scatter about the glass's.", "atoms_in_the_cell": {"Ca": 13, "N": 10, "O": 50, "Si": 26}, "structure": {"method": "A learned potential's quench, last relaxed in r²SCAN+rVV10 by our DFT code.", "cubic_cell_side_angstrom": 10.987, "positions_angstrom": {"Ca": [[7.0, 0.81, 5.98], [7.32, 4.48, 1.37], [4.99, 7.27, 0.81], [0.71, 3.16, 1.38], [5.06, 3.6, 3.8], [0.58, 0.9, 5.36], [10.63, 8.57, 9.2], [1.54, 0.83, 8.87], [8.42, 6.66, 6.74], [8.37, 0.93, 2.71], [9.6, 3.87, 9.37], [0.64, 10.59, 1.95], [4.82, 10.67, 10.77]], "N": [[2.48, 4.33, 0.34], [0.35, 3.4, 4.27], [1.21, 7.64, 10.8], [4.69, 4.05, 9.67], [9.12, 7.27, 0.13], [6.56, 3.17, 5.52], [6.47, 9.42, 6.51], [6.57, 10.5, 4.0], [2.39, 10.58, 3.97], [8.09, 8.34, 8.76]], "O": [[2.79, 2.19, 4.5], [4.38, 9.67, 2.33], [10.35, 7.71, 6.97], [1.47, 2.15, 7.15], [4.96, 4.86, 1.72], [10.96, 8.37, 4.38], [6.05, 1.53, 9.81], [2.97, 6.52, 1.75], [2.06, 1.4, 2.03], [10.84, 10.67, 10.25], [10.94, 4.22, 6.97], [3.6, 9.84, 6.84], [0.08, 6.0, 5.11], [5.47, 9.3, 8.69], [10.14, 10.76, 3.81], [8.76, 1.78, 4.96], [6.46, 4.86, 7.81], [8.73, 1.48, 10.09], [2.13, 4.35, 8.57], [6.8, 8.24, 1.41], [7.34, 3.89, 10.19], [5.11, 2.46, 7.61], [4.66, 7.46, 6.61], [9.81, 4.54, 0.67], [2.72, 4.25, 3.06], [1.86, 8.64, 2.29], [0.98, 10.36, 7.08], [6.37, 0.25, 1.41], [4.59, 1.17, 3.08], [2.11, 8.58, 8.57], [9.25, 8.93, 2.35], [7.59, 3.21, 3.11], [0.17, 2.29, 10.11], [3.72, 8.77, 10.69], [8.49, 8.79, 4.92], [10.12, 1.24, 1.31], [7.55, 0.03, 8.29], [8.89, 5.88, 8.81], [6.56, 6.33, 10.08], [7.67, 2.52, 7.87], [6.21, 7.66, 4.52], [0.27, 6.43, 1.96], [8.94, 4.49, 5.24], [1.81, 7.93, 6.09], [3.67, 8.01, 4.19], [2.35, 4.32, 5.87], [3.43, 6.4, 9.69], [8.62, 6.33, 2.3], [3.56, 1.37, 9.63], [4.7, 5.52, 4.71]], "Si": [[6.39, 3.38, 7.12], [1.55, 3.73, 7.19], [6.88, 9.1, 4.85], [10.23, 1.1, 10.69], [4.73, 7.05, 4.98], [10.59, 4.47, 5.33], [2.08, 9.2, 7.05], [4.92, 8.96, 7.14], [2.0, 3.64, 4.41], [1.55, 7.29, 1.39], [9.7, 9.23, 3.91], [6.24, 4.81, 9.47], [8.03, 3.19, 4.69], [5.55, 10.82, 2.71], [8.14, 6.97, 9.71], [8.29, 7.84, 1.58], [3.07, 9.21, 3.3], [3.32, 4.9, 1.66], [3.09, 4.78, 9.84], [7.5, 1.45, 9.1], [9.88, 6.05, 1.18], [2.95, 1.04, 3.33], [7.06, 9.45, 8.16], [0.3, 7.49, 5.71], [2.63, 7.85, 9.95], [4.72, 2.38, 9.22]]}}, "density": {"method": "The volume that VASP's r²SCAN+rVV10 gave after the learned potential's quench.", "known_error": "It was 4% from the measured density (root mean square) in 45 oxide glasses and dense films.", "g_per_cm3": 2.74}, "thermal_conductivity": {"method": "Calculated by the harmonic theory of Allen and Feldman, in r²SCAN+rVV10 without spin, by our plane-wave PAW DFT code. That relaxed the cell's atoms again at its volume, to 0.003 eV/Å, and found its force constants by perturbation theory, at 500 eV and Γ. They were interpolated to 4×4×4 wavevectors, with the long-ranged forces of the Born charges. A mode's diffusivity sums its couplings to the others by the heat flux, and we gave that sum's delta function a Gaussian's standard deviation of 1.4 meV, which is four spacings of the lower half of the modes. The modes have Bose–Einstein statistics, and the structure is frozen at every temperature. Anharmonicity, the long free paths of sound waves, any electrons' heat and a film's interfaces are left out.", "known_error": "It usually reads low, and it failed its check on films. For about 55 bulk oxide glasses at room temperature, it gave a median 0.8 of the measured value, and 0.65 to 1.1 for eight in ten. About a quarter of those were measured as diffusivities, which we multiplied by our own heat capacities. For 19 oxide and nitride films the median was 0.8 too, but that range was 0.5 to 1.6, and it predicted the changes between one laboratory's films no better than assuming none. In–Zn and In–Ga–Zn oxides read 0.45 to 0.75, and no oxide of Hf or Zr could be checked. Other temperatures are nearly unchecked, and the cold values can be much lower still, as Si₃N₄'s was at 100 K.", "at_300_k_w_per_m_k": 0.872, "along_x_y_and_z_at_300_k_w_per_m_k": [0.871, 0.91, 0.835], "by_temperature_w_per_m_k": {"100 K": 0.454, "150 K": 0.623, "200 K": 0.736, "250 K": 0.815, "300 K": 0.872, "400 K": 0.949, "500 K": 0.996, "600 K": 1.03}}, "dielectric_response": {"method": "Perturbation theory in r²SCAN+rVV10 by our DFT code, on a shifted 2×2×2 mesh, with the ions' part from the harmonic modes at Γ. One soft mode can dominate that part in a cell.", "known_error": "These weren't themselves checked against measurements. In 356 oxide cells both constants were a median 2% above those of a method in VASP, whose static constant erred by about 25% against measured oxides. That one was 1.6 to 1.8 times too high for five of nine films with much La or Zr, and only 0.4 to 0.6 of the four highest measured constants, those of Nb₂O₅, SrTa₂O₆, LaLuO₃ and a bismuth borate.", "electronic_dielectric_constant": 2.77, "static_dielectric_constant": 7.76, "mean_born_charges_e": {"Ca": 2.36, "N": -2.08, "O": -1.8, "Si": 3.07}}, "run_times": ["r²SCAN+rVV10 relaxation, perturbation theory with a field and Allen–Feldman sums in our DFT code (99 atoms): 425 s on 16 vCPUs (AMD EPYC)."]}